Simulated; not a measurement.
{"formula": "CaZrO3", "space_group": "Pm-3m", "property": "relaxed structure and ground state", "method": {"name": "optB88-vdW", "program": "VASP 6.6.1", "in_general": "The crystal is relaxed with density functional theory in VASP, a plane-wave PAW code, using optB88-vdW, a nonlocal van der Waals functional, with spin. DFT starts from a learned potential's guess (PET-MAD or PET-OMat) where that lies near the starting structure, and from the starting structure too where the guess goes far. A few collinear magnetic orders are tried wherever a moment survives, and the relaxation keeps the starting symmetry unless such an order lowers it. All this is at 0 K, for perfectly ordered crystals, without zero-point energy, spin–orbit coupling or a Hubbard U. VASP gives the energies, forces and stresses, and our own optimiser moves the atoms and the cell, with the stress corrected for the finite cutoff."}, "values": {"volume_Å3_per_atom": 14.0, "density_g_per_cm3": 4.25, "formation_energy_eV_per_atom": -3.424, "band_gap_eV": 3.37, "least_direct_gap_eV": 3.69, "magnetic_order": "none"}, "structure": {"cell": {"a": 4.121}, "sites": [["Ca", "1a", 0, 0, 0], ["Zr", "1b", 0.5, 0.5, 0.5], ["O", "3c", 0, 0.5, 0.5]], "relaxed_in": "optB88-vdW", "starting_structure": "a calculated one from the Materials Project", "before_relaxation": {"space_group": "Pm-3m", "cell": {"a": 4.137}, "sites": [["Ca", "1a", 0, 0, 0], ["Zr", "1b", 0.5, 0.5, 0.5], ["O", "3c", 0, 0.5, 0.5]]}}, "notes_on_the_results": {"notes": ["Relaxed CaZrO₃: space group Pm-3m, 5 atoms in the primitive cell, 14.00 Å³ per atom, 4.25 g/cm³", "Neighbours: Ca has 12 O at 2.91 Å [CaO₁₂ cuboctahedron]. Zr has 6 O at 2.06 Å [ZrO₆ octahedron]. O has 2 Zr at 2.06 Å (180° apart) and 4 Ca at 2.91 Å. The shortest Ca–Zr distance is 3.57 Å.", "Formation energy: −3.424 eV per atom, from fcc Ca (space group Fm-3m), hcp Zr (space group P6_3/mmc) and O₂ molecules.", "Magnetism: no moments survive from a start with parallel spins.", "Band gap (optB88-vdW): 3.37 eV, indirect, from R to Γ. The least direct gap is 3.69 eV, at Γ."], "on_the_method": {"caveats": ["At room temperature the crystal is orthorhombic, so a measurement may be of that form and not of this one."]}}, "run_times": {"this_calculation": ["The learned potential PET-MAD, first guess at the structure, which DFT may not use (5 atoms): 21 s on 4 vCPUs (AMD EPYC).", "VASP, optB88-vdW single point, 2 runs (5 atoms): 20 s (54 k-points, spin-polarised, light settings) and 21 s (7×7×7 k-mesh) on 16 vCPUs.", "The learned potential PET-OMat, finite-difference Hessian to precondition DFT's relaxation (5 atoms): 15 s on 4 vCPUs (AMD EPYC).", "VASP, optB88-vdW relaxation (5 atoms, 54 k-points, 2 steps): 20 s on 16 vCPUs (AMD EPYC).", "VASP, optB88-vdW single point with band energies (5 atoms, 128 k-points, bands at 53 k-points): 29 s on 16 vCPUs (AMD EPYC).", "Together these used 26 vCPU-minutes."]}}